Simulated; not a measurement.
{"film": "amorphous SnO₂", "defect": "an oxygen vacancy", "series": "Oxygen vacancies in amorphous SnO₂, from site to site", "method": "Plane-wave PAW DFT in our DFT code, at the one k-point (¼, ¼, ¼) and at the film's own fixed lattice. r²SCAN found the structures, with the middle of a smooth cutoff at 330 eV in the searches and then at 540 eV. HSE06, DD-PBE0 and HISS are single points at those structures, at 510 eV. DD-PBE0 has 1/ε∞ = 0.259 of exact exchange, by the film's calculated ε∞, and HISS is a double range-separated hybrid. An even number of electrons was relaxed without spin, and then tested for a lower magnetic state in r²SCAN, but in the hybrids only at saddles with a narrow gap. \"HSE06, relaxed\" is no single point, but has each structure converged again in HSE06. At each charge DFT relaxed starting structures about the site, and for a full shell that stayed there a learned potential proposed more. The lowest form at the site was taken, which needn't be the lowest in the cell. Where hops were searched, it then settled, step by step, into any lower minimum that it reaches with its electrons kept, either over less than 0.2 eV or, if that minimum is no hop away, by a way no higher than its lowest hop. Values are for the settled form unless they say otherwise. A vacancy lies at that O site of the perfect film which is left over when all O are matched to those by the least movement, so it can move while trapped electrons stay on some of the same metals. An ionised one often settles at another site, and its main level then includes that move. Annealing, which wasn't done, would let an ionised one find lower sites and the glass close up further about it, and so raise its levels. Where no other start held two electrons, some moved metals or an O by 1 to 3 Å to make room for them, and how fast such a form arises is unknown. A formation energy has the Fermi level at the conduction edge, counts O from ½O₂ and H from ½H₂ at rest, and has Kumagai and Oba's correction for a charge's images. A level (q/q′) is the Fermi level at which those charges tie. Levels are counted from the same method's conduction edge in the perfect cell, with its atoms at rest, so a negative one is in the gap and a positive one in the band. That edge is at Γ, from a 2×2×2 mesh. Electrons that spread over more than a quarter of the atoms are the band's, and give no value. Atoms' shares and charges, lengths and harmonic wavenumbers are r²SCAN's. A free energy adds the ideal gas and three modes for each atom that comes or goes, and no other change in the film's vibrations or edges. To see whether the glass itself had relaxed, each full shell's form was undone, with any missing O put back in the best of up to 25 holes. A form one hop away wasn't, and may include such a gain. It's the end of one of the lowest few hops, and others may end lower. A metal counts as bonded to O and to H within 2.6 and 2.35 Å for Sn. A bond to O is broken or made if it passes that by 0.15 Å on both sides. Coordinates are in Å from the O, the vacant site, the H or the middle of two H.", "film's_making": "The film is modelled by 6 cubic and periodic cells of 156 atoms, with no surface and no hydrogen of their own. They're fully oxidised (Sn at +4), so no cation dopes them, and they have no carriers. A learned potential cooled each from a melt, at 30 K/ps from 1,900 to 700 K, at no pressure. r²SCAN relaxed the cells to zero pressure, though a cube keeps a shear stress, mostly of 1 to 2 GPa, and aged them: it put a vacancy (neutral, and +2) or a proton at each O, or a hydride beside each metal atom, relaxed, undid that and relaxed again, and kept forms that were over 0.04 eV lower with no O–O or metal–metal bond. A wider search can still find lower ones. A sputtered or ALD film isn't made so, and its structure may differ.", "known_errors": "A random sample of defects was repeated, across some tens of amorphous oxides of In or Sn with various other cations. At the same structures, 34 r²SCAN levels differed in VASP by 0.03 eV, and 70 formation energies by 0.05 (root mean squares; 2 and 4% of the gap). From each method's conduction edge, 136 levels lay on average 0.53 eV higher in r²SCAN than in the RPA with G₀W₀'s edge, and 0.38 higher in HSE06 (20 and 14% of G₀W₀'s gap). DD-PBE0's and HISS's differed from the RPA's by 2 and 4% of it (root mean squares), though their gaps are 19 and 23% wider. None of those was a one-electron level, or that of a hydroxyl's own search. The following tests are of the same methods in amorphous In–Ga–Zn oxides, and not in this film. At 34 sites r²SCAN's search was repeated with twice the effort and another seed. Of their 60 forms, 49 kept their energy within 0.05 eV. Seven came out lower, by up to 0.4 eV (about 30% of r²SCAN's gap), and four higher, by up to 0.75. Forms in five compositions were relaxed again in cells eight times as large, in r²SCAN at the lower cutoff and with no new search. Some bare vacancies then gave their electrons to the band, and fell by 0.4 to 1.5 eV (30% of r²SCAN's gap or more), so the small cell can hold forms that a film wouldn't. They were all three neutral ones whose filled level lay within 0.3 eV of the conduction edge, three of 13 from there to 0.7, and seven of nine at +1 within 0.6, but none of 13 deeper forms. With electrons kept at the defect, 39 levels moved by 0.05 eV (root mean square; 4% of that gap), and 81 formation energies by 0.06, but 20 others, in which more than five atoms move over 0.5 Å, by 0.18 (15%). Where the ionised vacancy barely stays at its site, how far it settles depends on the search. ", "lab_check": "Nothing that this method gives for defects in this film has been checked against measurements. Against six measured amorphous oxides with Sn or Mg, HSE06's gaps were on average 31% too narrow, and HISS's and DD-PBE0's 12 and 15% off (root mean squares). What follows is of the same method in oxides of In, Ga and Zn alone. We found no measured thermodynamic level or formation energy of this defect in an amorphous film, so those and their trends with composition are unchecked. In crystalline ZnO, each method makes the vacancy deep, with no stable +1 charge, as is observed. Its filled level's depth there was 32% (1.0 eV) less than its absorption peak's energy in HSE06, which misses our bar of 0.8 eV, and 9 to 11% less in DD-PBE0 and HISS. With no bar set, 53 neutral vacancies' filled levels in amorphous InGaZnO₄ were compared with the mean optical depths of states in two sorts of transistor, which were put down to vacancies only by comparison with DFT. On average HSE06's were 17 and 31% too shallow, DD-PBE0's 36 and 13% too deep, and HISS's within 15%. HSE06's gap of amorphous InGaZnO₄ is 21% under measured ones, and DD-PBE0's and HISS's are 8 to 9% over.", "cell": {"atoms": "Sn52 O104", "side_Å": 12.75, "film's_density_g/cm³": 6.41}, "site": "cell 6, site 133 (Sn3), an O that was chosen at random, apart from its cell's others, but its defect then led to a lower form of the cell, in which it needn't be a typical one", "that_O_in_the_perfect_film": {"its_metals_(and_how_many_O_each_has)": "Sn at 2.00 Å (6 O), Sn at 2.05 Å (6 O), Sn at 2.16 Å (6 O)", "Bader_charge_e": -1.27, "electron's_potential_energy_over_the_mean_at_O_eV": 0.09, "atoms_within_3.5_Å_xyz": "O 0.00 0.00 0.00; Sn -0.40 0.82 -1.78; Sn 1.27 -1.52 0.55; Sn 0.32 1.73 1.25; O 0.98 2.23 -0.56; O 2.04 0.41 1.54; O -1.73 -1.90 0.72; O -1.30 0.93 2.23; O -2.05 1.76 -0.78; O 0.50 -2.71 -0.89; O 0.40 -1.58 2.44; O 2.67 -1.23 -0.87; O 0.73 -0.47 -2.98; Sn -1.78 -1.06 2.57"}, "cell's_gap_eV": {"r²SCAN": 0.8, "HSE06": 1.77, "DD-PBE0": 2.56, "HISS": 2.76, "HSE06, relaxed": 1.89}, "calculated_static_permittivity_in_the_correction": 13.4, "charges": [{"charge": "+2", "starting_structures": "29, of which 2 went to another place or bonding", "film's_change": {"furthest_move": "Sn by 1.34 Å", "move_over_0.5_Å": "1 Sn", "bonds_broken": "3 Sn–O", "bonds_made": "2 Sn–O"}, "atoms_within_3.5_Å_xyz": "O 0.73 1.95 -0.59; Sn -0.62 0.98 -1.92; Sn 0.46 1.87 1.40; O -1.64 -1.70 0.55; O -1.17 0.90 2.07; O 2.04 0.53 1.53; O -2.12 1.69 -0.76; O 0.63 -0.38 -2.84; O 0.39 -2.78 -0.91; O 0.61 -1.77 2.37; Sn -1.64 -1.07 2.47; O 2.67 -1.60 -0.70; Sn 1.67 -2.79 0.66", "formation_energy_eV": {"r²SCAN": 1.35, "HSE06": 1.45, "DD-PBE0": 2.16, "HISS": 2.53, "HSE06, relaxed": 1.68}, "of_which_the_images'_correction_in_r²SCAN_eV": 0.35, "a_lower_form_one_hop_away": {"hop": "the vacancy moves", "barrier_in_r²SCAN_eV": 1.24, "formation_energy_eV": {"r²SCAN": 1.1, "HSE06": 1.09, "DD-PBE0": 1.79, "HISS": 2.05}}}, {"charge": "+1", "starting_structures": "4, of which 4 gave electrons to the conduction band", "no_form": "r²SCAN found none here, and the hybrids weren't tried."}, {"charge": "0", "starting_structures": "33, of which 7 gave electrons to the conduction band", "trapped_electrons": {"of_the_highest_filled_level": "Sn with 4 O has 29% (and gains 0.98 e)"}, "film's_change": {"furthest_move": "Sn by 1.32 Å", "move_over_0.5_Å": "1 Sn and 1 O", "bonds_broken": "2 Sn–O", "bonds_made": "2 Sn–O"}, "atoms_within_3.5_Å_xyz": "Sn -0.49 0.51 -1.59; Sn 0.50 1.87 1.26; O -1.61 -1.76 0.55; O -1.12 0.87 2.07; O 2.08 0.47 1.53; O -2.24 1.84 -0.81; O 0.42 -2.83 -0.95; O 0.62 -1.81 2.36; O 1.54 2.69 -0.17; Sn -1.62 -1.09 2.46; O 0.60 -0.68 -3.06; O 2.69 -1.62 -0.75; Sn 1.69 -2.81 0.63; O 0.48 1.91 -2.89", "trapped_electrons'_Kohn–Sham_level_eV": {"r²SCAN": -0.35, "HSE06": -0.83, "DD-PBE0": -1.55, "HISS": -1.34, "HSE06, relaxed": -0.95}, "formation_energy_eV": {"r²SCAN": 2.14, "HSE06": 2.02, "DD-PBE0": 2.06, "HISS": 2.46, "HSE06, relaxed": 2.03}}], "level_(+2/0)_from_the_conduction_edge_eV": {"r²SCAN": 0.39, "HSE06": 0.28, "DD-PBE0": -0.05, "HISS": -0.03, "HSE06, relaxed": 0.18}, "that_level_with_the_lower_forms_one_hop_away_eV": {"r²SCAN": 0.52, "HSE06": 0.47, "DD-PBE0": 0.13, "HISS": 0.21}, "stable_charge_at_the_conduction_edge,_before_any_hop": {"r²SCAN": "+2", "HSE06": "+2", "DD-PBE0": "0", "HISS": "0", "HSE06, relaxed": "+2"}, "those_methods_agree_on_it": false, "notes": ["Adding this defect and undoing it lowered the cell by 1.35 eV in r²SCAN, so the search began again from the lower cell, in which the chosen O may have moved, and all values are counted from that.", "At charge 0, r²SCAN's search found a way under 0.2 eV high on which it gives electrons to the conduction band.", "In DD-PBE0 and HISS, the other charge is the stable one after that hop."], "note_on_the_runs": "A run of rough relaxations has up to four, with the time of all and the steps of the longest.", "run_times": ["rough r²SCAN relaxations of a search, in our DFT code, 71 runs (155 to 156 atoms): 57 to 2,353 s each on 4 vCPUs (AMD EPYC, AMD EPYC 9755, Intel Xeon).", "relaxations with a learned potential, and not DFT, 6 runs (155 atoms): 4 to 9 s each on one shared H100.", "r²SCAN relaxation and single point, in our DFT code, 7 runs (155 to 156 atoms): 184 to 497 s each on 8 vCPUs (AMD EPYC, AMD EPYC 9755, Intel Xeon).", "single points in HSE06, DD-PBE0, HISS, with the search for lower states, in our DFT code, 3 runs (155 to 156 atoms): 34 to 46 s each on one H100.", "HSE06 relaxation and single point, in our DFT code, 3 runs (155 to 156 atoms): 20 to 22 s each on one H100.", "the molecule O₂ in each method, in our DFT code (2 atoms): 82 s on one H200.", "r²SCAN force constants by finite differences, in our DFT code (156 atoms): 637 s on 8 vCPUs (Intel Xeon).", "single points in r²SCAN, HSE06, DD-PBE0, HISS, with the search for lower states, in our DFT code (156 atoms): 125 s on one H100.", "single points in HSE06, with the search for lower states, in our DFT code (156 atoms): 35 s on one H100."]}